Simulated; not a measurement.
{"formula": "KMgPO4·H2O", "space_group": "Pmn2_1", "property": "band gap", "method": {"name": "HSE06, without phonons or spin–orbit coupling, but for the values that name the coupling", "program": "dft"}, "notes": ["HSE06's band edges were sought on its k-mesh, at points where the ground state's bands lie at or near their edges, and where its own levels pointed to a narrower gap. So a place that symmetry doesn't fix is usually taken from those bands, and is only rough.", "Coordinates of k are in the reciprocal axes of the conventional cell."], "structure": {"cell": {"a": 5.575, "b": 8.227, "c": 4.753}, "sites": [["K", "2a", 0, 0.0414, 0], ["Mg", "2a", 0, 0.4831, 0.1261], ["H", "4b", 0.1394, 0.3017, 0.5499], ["P", "2a", 0, 0.7105, 0.5575], ["O", "2a", 0, 0.2887, 0.4278], ["O", "2a", 0, 0.6798, 0.8748], ["O", "2a", 0, 0.8915, 0.4952], ["O", "4b", 0.2204, 0.6239, 0.4174]], "relaxed_in": "r²SCAN", "starting_structure": "a measured one from the Crystallography Open Database"}, "values": {"band_gap_eV": 6.96, "gap_type": "indirect, but nearly direct", "valence_top_at": "near k = (0.32, 0, 0.36)", "conduction_bottom_at": "Γ", "least_direct_gap_eV": 6.97, "least_direct_gap_at": "Γ", "band_gap_with_spin_orbit_eV": 6.95}, "ground_state": {"method": "r²SCAN", "program": "dft", "energy_above_hull_meV_per_atom": 0, "band_gap_eV": 5.85, "magnetic_order": "none"}, "notes_on_the_results": {"notes": ["The gap with spin–orbit coupling is HSE06's, less the 0.01 eV that the coupling takes from the gap in r²SCAN on this structure."], "on_the_method": {"known_error": "In our tests on 19 crystals other than halides to which it gave over 6 eV, HSE06 missed the measured gap, mostly an edge of absorption, by 0.65 eV on average, and was usually too narrow."}}, "run_times": {"this_property": ["HSE06 single point with band energies (20 atoms, 24 k-points, bands at 6 k-points): 25 s on 16 vCPUs (AMD EPYC).", "r²SCAN+SOC single point with band energies (20 atoms, 48 k-points, with a search for the band edges over many further k-points): 49 s on 16 vCPUs (AMD EPYC).", "Together these used 20 vCPU-minutes.", "Of these, the runs added for a study of the band edges with spin–orbit coupling (methods run: r²SCAN+SOC) used 13 vCPU-minutes.", "A calculation may also rest on runs that weren't added for it."]}}